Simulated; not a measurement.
{"material": "W(110) on C-ended W₂C(110) (ζ-Fe₂N structure)", "family": "metal films on conducting carbides and nitrides", "design": {"metal": "W(110)", "substrate": "W2C(110):C"}, "interface": "W(110) on C-ended W₂C(110) (ζ-Fe₂N structure)", "metal_structure": "bcc", "model": "A clean film on a clean face, at 0 K. It is strained to a common cell with at least six of its atoms to a layer, and never to a smaller one or a multiple of that, even where the two lattices match, so it usually meets the face at many different sites. The work of adhesion is the work to part them, or twice the metal's surface energy if that is less. The contact angle follows from it by the Young–Dupré equation.", "method": "r²SCAN+rVV10 with PAW at 450 eV, in the DFT code. The learned potential PET-MAD searched for the face's reconstruction and the film's placing, and DFT relaxed the lowest that it found, with the ceramic's lower half held and the film's outer layers rigid. There is no dipole correction. Each material's crystal and surface energy, and an insulator's band edges, were calculated once beforehand, and aren't among this design's timed runs.", "check_against_measurements": {"summary": "The work of adhesion was compared with published wetting, mostly read at second hand (Samsonov 1980, Xiao 1996, Nicholas 1998, Frage 2002, and others). Nearly all is of liquid drops, whose works were divided by 0.78, the median ratio of the liquids' measured tensions to the calculated surface energies. Only six pairs on these crystals were scored, too few for a verdict. Changes between Ag, Cu, Co and Ni on TiN were 0.89 J/m² off, against 1.68 for predicting none. The one change of substrate was 2.7 J/m² off, against a single doubtful angle for Co on ZrN, so the least change is supported only for a change of metal. On TiN and TiC, Ag, Cu, Co and Sn came out 0.5 to 1.2 J/m² too high. Pairs that reacted in the laboratory or were disputed were left out, though some are allowed here, such as Co on TiC. The angle was not scored, and the height is unchecked. Those six are all on the rock salt structure. Two that were found later, Cu on Mo₂C and Ag on Ti₂SnC, were missed by 0.1 and 0.2 J/m². The second was calculated to wet fully, so its value is just twice silver's surface energy. The other structures are unchecked, as are films of Sb, Bi and compounds.", "properties": {"work of adhesion": {"bar": "missed, with an error in a change of 1.30 J/m² where at most 0.45 was allowed, on 4 independent changes where 8 were needed", "least_change_taken_as_resolved": "1.5 J/m²"}}}, "warnings": ["This face's ending names its highest atoms, or an ionic crystal's highest cation, which needn't make up its whole outer plane."], "work_of_adhesion_J_per_m2": 4.45, "work_to_part_J_per_m2": 4.45, "work_to_part_before_sides_relax_J_per_m2": 6.48, "work_to_part_by_PET_MAD_J_per_m2": 3.91, "given_back_as_sides_relax_J_per_m2": {"film": 1.26, "ceramic": 0.77}, "contact_angle_degrees": 82, "metal_surface_energy_J_per_m2": 3.91, "ceramic_surface_energy_mean_of_both_faces_J_per_m2": 3.34, "first_layer_above_highest_ceramic_atom_angstrom": 1.45, "first_layer_to_nearest_ceramic_atom": {"W–W": {"least_angstrom": 2.47, "mean_angstrom": 2.77, "film_atoms": 11, "film_atoms_near_the_least": 6, "near_means_within_angstrom": 0.35}, "W–C": {"least_angstrom": 2.07, "mean_angstrom": 2.43, "film_atoms": 11, "film_atoms_near_the_least": 8, "near_means_within_angstrom": 0.35}}, "in_the_top_angstrom_of_a_cell_of_the_bare_face": "4 C and 2 W", "area_angstrom2": 79.8, "film_principal_strains": [0.0358, -0.009], "angle_as_laid_between_film_shortest_in_plane_bond_and_face_shortest_repeat_degrees": 30.6, "k_mesh": [5, 2, 1], "crystals": ["W₂C is indexed in Pbcn, with a = 4.710 Å, b = 6.064 Å, c = 5.195 Å, as DFT relaxed it. It started from the Materials Project's entry mp-2034, which PET-MAD relaxed first."], "structure_relaxed_by_PET_MAD": {"cell_angstrom": [[0.0, -5.195, 0.0], [15.358, 0.0, 0.0], [0.0, 0.0, 29.853]], "elements": ["W", "W", "W", "W", "C", "C", "C", "C", "C", "C", "C", "C", "W", "W", "W", "W", "W", "W", "W", "W", "W", "W", "W", "W", "W", "W", "W", "W", "C", "C", "C", "C", "C", "C", "C", "C", "W", "W", "W", "W", "W", "W", "W", "W", "W", "W", "W", "W", "W", "W", "W", "W", "C", "C", "C", "C", "C", "C", "C", "C", "W", "W", "W", "W", "W", "W", "W", "W", "W", "W", "W", "W", "W", "W", "W", "W", "W", "W", "W", "W", "W", "W", "W", "W", "W", "W", "W", "W", "W", "W", "W", "W", "W", "W", "W", "W", "W", "W", "W", "W", "W", "W", "W", "W", "W", "W", "W", "W", "W", "W", "W", "W", "W", "W", "W", "W"], "positions_angstrom": [[10.618, -2.046, 15.588], [2.846, -2.193, 15.608], [14.43, -0.54, 15.489], [6.727, -0.466, 15.441], [8.648, -1.282, 15.727], [0.928, -1.423, 15.607], [12.513, -1.265, 15.702], [4.823, -1.374, 16.069], [11.402, -3.882, 14.872], [3.7, -3.954, 14.883], [15.241, -3.924, 14.853], [7.525, -3.838, 14.841], [9.469, -4.693, 14.832], [1.777, -4.774, 14.893], [13.344, -3.083, 14.819], [5.543, -3.026, 14.766], [12.089, -0.402, 13.816], [4.365, -0.46, 13.934], [8.26, -2.159, 13.838], [0.555, -2.281, 13.783], [10.928, -3.037, 12.948], [3.214, -3.053, 12.927], [14.735, -4.786, 12.885], [7.084, -4.718, 12.907], [9.706, -0.407, 12.009], [2.036, -0.431, 11.995], [13.543, -2.186, 11.985], [5.868, -2.172, 12.016], [11.624, -1.297, 11.968], [3.952, -1.3, 12.013], [7.789, -1.288, 11.974], [0.119, -1.322, 11.949], [14.308, -3.899, 11.031], [6.632, -3.886, 11.038], [10.47, -3.885, 11.056], [2.802, -3.905, 11.045], [12.38, -4.76, 11.026], [4.715, -4.775, 11.062], [8.553, -3.022, 11.03], [0.878, -3.042, 11.008], [15.056, -0.422, 10.085], [7.377, -0.422, 10.085], [11.216, -2.176, 10.085], [3.537, -2.176, 10.085], [13.761, -3.032, 9.182], [6.082, -3.032, 9.182], [9.921, -4.761, 9.183], [2.242, -4.761, 9.183], [12.62, -0.327, 8.243], [4.942, -0.327, 8.243], [8.781, -2.272, 8.242], [1.103, -2.272, 8.242], [14.537, -1.285, 8.284], [6.859, -1.285, 8.284], [10.698, -1.313, 8.284], [3.019, -1.313, 8.284], [10.879, -4.058, 5.502], [3.2, -4.058, 5.502], [14.718, -3.735, 5.5], [7.039, -3.735, 5.5], [0.01, -4.768, 7.279], [7.689, -4.768, 7.279], [11.529, -3.025, 7.279], [3.85, -3.025, 7.279], [10.107, -0.471, 6.526], [2.428, -0.471, 6.526], [13.947, -2.126, 6.526], [6.268, -2.126, 6.526], [9.094, -3.071, 5.757], [1.415, -3.071, 5.757], [12.934, -4.722, 5.756], [5.256, -4.722, 5.756], [4.904, -3.25, 17.595], [3.424, -0.857, 17.803], [2.069, -3.755, 17.75], [7.64, -2.996, 16.805], [6.08, -0.555, 17.85], [10.246, -2.784, 17.947], [8.928, -0.273, 17.574], [13.148, -1.956, 17.612], [11.853, -4.681, 16.791], [16.05, -1.4, 17.654], [14.624, -4.197, 17.66], [4.082, -4.73, 19.951], [2.676, -2.379, 19.921], [1.279, -0.004, 19.915], [6.866, -4.286, 19.902], [5.457, -1.956, 19.947], [9.598, -3.925, 20.012], [8.236, -1.516, 19.851], [12.428, -3.383, 19.837], [11.052, -1.035, 19.87], [15.229, -2.866, 19.886], [13.824, -0.503, 19.831], [4.757, -3.361, 22.118], [3.36, -0.999, 22.118], [1.964, -3.833, 22.118], [7.549, -2.888, 22.118], [6.153, -0.527, 22.118], [10.341, -2.416, 22.118], [8.945, -0.055, 22.118], [13.134, -1.944, 22.118], [11.737, -4.778, 22.118], [15.926, -1.472, 22.118], [14.53, -4.305, 22.118], [4.059, -4.778, 24.353], [2.662, -2.416, 24.353], [1.266, -0.055, 24.353], [6.851, -4.305, 24.353], [5.455, -1.944, 24.353], [9.643, -3.833, 24.353], [8.247, -1.472, 24.353], [12.435, -3.361, 24.353], [11.039, -0.999, 24.353], [15.228, -2.888, 24.353], [13.832, -0.527, 24.353]]}, "structure_relaxed_by_DFT": {"cell_angstrom": [[0.0, -5.195, 0.0], [15.358, 0.0, 0.0], [0.0, 0.0, 29.853]], "elements": ["W", "W", "W", "W", "C", "C", "C", "C", "C", "C", "C", "C", "W", "W", "W", "W", "W", "W", "W", "W", "W", "W", "W", "W", "W", "W", "W", "W", "C", "C", "C", "C", "C", "C", "C", "C", "W", "W", "W", "W", "W", "W", "W", "W", "W", "W", "W", "W", "W", "W", "W", "W", "C", "C", "C", "C", "C", "C", "C", "C", "W", "W", "W", "W", "W", "W", "W", "W", "W", "W", "W", "W", "W", "W", "W", "W", "W", "W", "W", "W", "W", "W", "W", "W", "W", "W", "W", "W", "W", "W", "W", "W", "W", "W", "W", "W", "W", "W", "W", "W", "W", "W", "W", "W", "W", "W", "W", "W", "W", "W", "W", "W", "W", "W", "W", "W"], "positions_angstrom": [[10.662, -2.043, 15.488], [2.881, -2.128, 15.568], [14.468, -0.539, 15.438], [6.779, -0.489, 15.408], [8.674, -1.312, 15.762], [0.957, -1.411, 15.557], [12.551, -1.245, 15.686], [4.874, -1.359, 16.073], [11.414, -3.91, 14.896], [3.748, -3.907, 14.826], [15.262, -3.926, 14.798], [7.539, -3.84, 14.828], [9.492, -4.7, 14.855], [1.801, -4.712, 15.166], [13.32, -3.075, 14.778], [5.577, -2.969, 14.716], [12.128, -0.381, 13.799], [4.376, -0.436, 13.924], [8.322, -2.19, 13.829], [0.596, -2.327, 13.748], [10.966, -3.052, 12.922], [3.189, -3.052, 12.919], [14.741, -4.782, 12.862], [7.098, -4.72, 12.882], [9.729, -0.404, 11.999], [2.055, -0.434, 11.929], [13.562, -2.189, 11.975], [5.875, -2.157, 12.001], [11.633, -1.298, 11.955], [3.948, -1.306, 12.011], [7.796, -1.286, 11.963], [0.124, -1.312, 11.933], [14.312, -3.899, 11.017], [6.633, -3.884, 11.032], [10.478, -3.889, 11.04], [2.811, -3.896, 11.029], [12.391, -4.763, 11.021], [4.728, -4.778, 11.064], [8.557, -3.023, 11.042], [0.878, -3.036, 10.997], [15.056, -0.422, 10.085], [7.377, -0.422, 10.085], [11.216, -2.176, 10.085], [3.537, -2.176, 10.085], [13.761, -3.032, 9.182], [6.082, -3.032, 9.182], [9.921, -4.761, 9.183], [2.242, -4.761, 9.183], [12.62, -0.327, 8.243], [4.942, -0.327, 8.243], [8.781, -2.272, 8.242], [1.103, -2.272, 8.242], [14.537, -1.285, 8.284], [6.859, -1.285, 8.284], [10.698, -1.313, 8.284], [3.019, -1.313, 8.284], [10.879, -4.058, 5.502], [3.2, -4.058, 5.502], [14.718, -3.735, 5.5], [7.039, -3.735, 5.5], [0.01, -4.768, 7.279], [7.689, -4.768, 7.279], [11.529, -3.025, 7.279], [3.85, -3.025, 7.279], [10.107, -0.471, 6.526], [2.428, -0.471, 6.526], [13.947, -2.126, 6.526], [6.268, -2.126, 6.526], [9.094, -3.071, 5.757], [1.415, -3.071, 5.757], [12.934, -4.722, 5.756], [5.256, -4.722, 5.756], [4.874, -3.175, 17.587], [3.431, -0.8, 17.741], [2.068, -3.71, 17.688], [7.595, -2.98, 16.799], [6.106, -0.468, 17.807], [10.294, -2.572, 17.874], [8.947, -0.158, 17.558], [13.174, -1.942, 17.58], [11.792, -4.72, 16.896], [16.061, -1.358, 17.609], [14.65, -4.16, 17.594], [4.09, -4.656, 19.877], [2.708, -2.299, 19.86], [1.297, 0.058, 19.858], [6.894, -4.206, 19.837], [5.481, -1.886, 19.87], [9.636, -3.843, 19.888], [8.236, -1.43, 19.794], [12.469, -3.327, 19.792], [11.096, -0.956, 19.797], [15.261, -2.8, 19.824], [13.846, -0.44, 19.753], [4.784, -3.288, 22.044], [3.388, -0.926, 22.044], [1.992, -3.76, 22.044], [7.576, -2.816, 22.044], [6.18, -0.454, 22.044], [10.369, -2.343, 22.044], [8.973, 0.018, 22.044], [13.161, -1.871, 22.044], [11.765, -4.705, 22.044], [15.953, -1.399, 22.044], [14.557, -4.232, 22.044], [4.086, -4.705, 24.28], [2.69, -2.343, 24.28], [1.294, 0.018, 24.28], [6.878, -4.232, 24.28], [5.482, -1.871, 24.28], [9.671, -3.76, 24.28], [8.274, -1.399, 24.28], [12.463, -3.288, 24.28], [11.067, -0.926, 24.28], [15.255, -2.816, 24.28], [13.859, -0.454, 24.28]]}, "notes_on_the_results": {"warnings": ["The ceramic's top, from which the height is taken, is at its highest C, and 0.32 Å above the bare face's. Of the atoms in its outer 1 Å, 1 of 8 C has risen by 0.32 Å, 4 of 7 W have risen by 0.12 to 0.56 Å and 2 of 8 C have sunk by 0.11 to 0.19 Å. The rest have kept their heights within 0.1 Å."]}, "run_times": ["search of a film's placings with PET-MAD (116 atoms): 96 s on 16 vCPUs (AMD EPYC).", "r²SCAN+rVV10 relaxation of a slab, 5 runs (44 to 116 atoms): 36 to 459 s each on 16 vCPUs (AMD EPYC)."]}